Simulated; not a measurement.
{"material": "amorphous Al₃₂Hf₃₁Si₂₆Sc₁₁ oxide", "family": "amorphous high-κ oxides", "design": {"base": "Al", "second": "Hf", "second_percent": 31, "third": "Si", "third_percent": 26, "fourth": "Sc", "fourth_percent": 11, "nitrogen": 0}, "nominal_atomic_percent": {"Al": 11.49, "Hf": 11.13, "O": 64.09, "Sc": 3.95, "Si": 9.34}, "method": "One cell of this glass, which learned potentials quenched from the melt and DFT then relaxed. One cell's values scatter about the glass's. Springs kept the hot anions from pairing. So fast a quench leaves more disorder than a real glass has, and the composition may really crystallise or unmix. VASP then calculated the cells in r²SCAN+rVV10 at one k-point, without spin. A learned potential proposes how the ions follow a strain or a field, and directions in which it slides are pinned. That can leave one cell's modulus a fifth too high. The moduli are Voigt's averages, an upper bound. Neighbours are counted within 1.32 times the cation's usual distance to its three nearest anions, and their means are over the cations. The mean bond length averages each kind of bond's median. The formation energy is from the elements' crystals and molecules, with no correction. The electrons' responses are plain r²SCAN's. The spectrum is of independent electrons on a finer mesh, with the empty bands raised by HSE06's shift. Tauc's line is fitted where α is 30,000 to 200,000 per cm, and no gap is given where it ends well below the cells' lowest transitions. The index is at 633 nm, from ε∞ in a finite field, with that spectrum's dispersion.", "check_against_measurements": {"summary": "Against measurements on dense films and bulk glasses of oxides and oxynitrides, this method's mean error, and its root-mean-square error in a change, were: density 1% low and 5% (45 cases); Young's modulus 18% low and 21% (29 cases); index 1% high and 3% (34 cases); dielectric constant κ 3% low and 37% (76 cases); Tauc gap 13% low and 23% (31 cases, and 1 with no value). Over amorphous materials of all sorts, they were 1% high and 2% for 50 bond lengths, and 1% high and 13% for 53 coordination numbers. No formation energy or thermal conductivity was compared.", "properties": {"density": {"bar": "met", "least_change_taken_as_resolved": "12%"}, "Young's modulus": {"bar": "missed, with an error in a change of 21% (23% among films), against a bar of 11% and 64% for predicting no change", "least_change_taken_as_resolved": "26%"}, "refractive index": {"bar": "missed, with an error in a change of 4.1% among films, against a bar of 3.5% and 19% for predicting no change", "least_change_taken_as_resolved": "7%"}, "dielectric constant κ": {"bar": "missed, with an error in a change of 37% (45% among films), against a bar of 15% and 90% for predicting no change", "least_change_taken_as_resolved": "57%"}, "Tauc gap": {"bar": "missed, with an error in a change of 23%, against a bar of 9% and 39% for predicting no change", "least_change_taken_as_resolved": "26%"}, "mean bond length": {"bar": "missed, with an error in a change of 2.7% among films, against a bar of 2% and 22% for predicting no change", "least_change_taken_as_resolved": "4%"}, "mean coordination number": {"bar": "missed, with an error in a change of 13% (15% among films), against a bar of 10% and 69% for predicting no change", "least_change_taken_as_resolved": "17%"}}}, "atoms_in_the_cell": {"Al": 12, "Hf": 11, "O": 64, "Sc": 4, "Si": 9}, "density_g_per_cm3": 5.343, "youngs_modulus_gpa": 123.311, "mean_coordination": 5.278, "mean_bond_length_angstrom": 1.942, "formation_energy_ev_per_atom": -3.365, "static_dielectric_constant": 12.421, "refractive_index": 1.842, "tauc_gap_ev": 5.811, "bulk_modulus_gpa": 101.715, "shear_modulus_gpa": 47.503, "electronic_dielectric_constant": 3.32, "hse06_gap_between_levels_at_gamma_ev": 5.297, "failures": [], "structure_from_the_learned_potential": {"cubic_cell_side_angstrom": 10.55, "positions_angstrom": {"Al": [[1.506, 2.217, 8.574], [9.562, 6.815, 8.481], [3.936, 2.457, 4.838], [1.396, 7.079, 0.447], [7.708, 1.566, 10.37], [2.12, 8.049, 4.857], [8.179, 3.832, 7.784], [1.706, 5.164, 8.824], [10.034, 3.005, 10.264], [8.685, 9.472, 8.358], [6.283, 5.363, 1.407], [9.797, 8.548, 5.608]], "Hf": [[6.695, 7.589, 3.951], [4.847, 3.572, 9.171], [10.087, 5.639, 5.318], [6.647, 6.223, 8.805], [10.23, 10.477, 0.185], [3.141, 9.516, 1.662], [5.255, 10.479, 4.39], [3.89, 0.539, 7.798], [1.434, 8.528, 7.935], [8.544, 0.702, 5.093], [7.197, 4.061, 4.348]], "O": [[5.276, 6.516, 2.324], [9.143, 4.95, 3.401], [6.376, 5.785, 4.509], [8.589, 2.828, 9.254], [5.594, 7.599, 9.886], [6.124, 2.316, 10.345], [4.944, 1.687, 3.559], [0.64, 6.726, 9.25], [3.969, 3.494, 0.624], [5.484, 6.732, 7.259], [3.387, 4.742, 8.582], [10.482, 6.727, 1.626], [1.945, 9.365, 3.535], [8.065, 2.249, 3.742], [8.63, 5.382, 8.598], [1.086, 8.978, 0.861], [1.043, 9.217, 6.001], [0.539, 1.433, 9.816], [10.359, 9.229, 8.99], [8.528, 4.604, 6.018], [2.884, 7.414, 1.564], [8.864, 9.803, 6.639], [3.823, 0.772, 5.784], [3.239, 2.059, 8.888], [2.872, 7.783, 9.264], [2.118, 10.35, 8.137], [6.323, 3.882, 2.415], [5.451, 8.574, 5.389], [4.649, 9.376, 2.886], [0.745, 3.729, 9.188], [8.006, 2.265, 6.741], [1.316, 2.359, 6.819], [4.079, 9.745, 10.421], [10.191, 7.28, 6.888], [8.359, 0.075, 9.618], [1.621, 3.145, 1.679], [8.109, 7.835, 8.663], [6.428, 4.261, 7.972], [5.494, 1.854, 7.883], [9.881, 4.14, 1.123], [3.185, 3.756, 5.656], [0.521, 7.297, 4.412], [7.258, 10.131, 3.761], [2.397, 1.869, 3.907], [9.875, 9.802, 4.288], [3.385, 7.078, 4.13], [4.736, 9.144, 7.944], [0.691, 4.13, 4.738], [5.845, 5.089, 10.287], [0.67, 0.875, 2.251], [3.267, 1.012, 1.569], [3.124, 5.001, 2.572], [2.014, 5.374, 0.214], [9.118, 9.678, 1.728], [1.132, 5.097, 6.952], [10.233, 1.687, 4.709], [5.746, 3.057, 5.488], [6.511, 0.572, 5.9], [7.93, 5.948, 1.278], [3.057, 7.913, 6.475], [7.058, 8.307, 2.115], [6.835, 0.515, 1.332], [8.522, 7.507, 4.763], [9.187, 1.762, 0.914]], "Sc": [[5.357, 2.192, 1.597], [0.056, 8.6, 2.765], [9.796, 2.622, 2.815], [1.135, 0.406, 4.791]], "Si": [[7.522, 9.829, 2.105], [6.411, 2.046, 6.588], [9.359, 5.505, 1.814], [1.633, 3.787, 6.041], [2.693, 4.286, 1.195], [3.707, 6.504, 2.697], [2.047, 1.722, 2.327], [4.676, 7.953, 6.69], [4.346, 8.458, 9.503]]}}, "structure_relaxed_by_dft": {"cubic_cell_side_angstrom": 10.518, "positions_angstrom": {"Al": [[1.491, 2.193, 8.532], [9.526, 6.81, 8.468], [3.919, 2.437, 4.841], [1.411, 7.072, 0.431], [7.68, 1.569, 10.35], [2.124, 8.028, 4.851], [8.173, 3.818, 7.759], [1.695, 5.151, 8.781], [10.008, 2.999, 10.232], [8.643, 9.453, 8.343], [6.268, 5.343, 1.392], [9.76, 8.531, 5.595]], "Hf": [[6.655, 7.573, 3.921], [4.819, 3.557, 9.136], [10.051, 5.647, 5.295], [6.634, 6.19, 8.781], [10.202, 10.448, 0.196], [3.156, 9.486, 1.655], [5.234, 10.441, 4.388], [3.881, 0.517, 7.831], [1.418, 8.496, 7.917], [8.516, 0.699, 5.074], [7.17, 4.047, 4.342]], "O": [[5.26, 6.484, 2.309], [9.096, 4.961, 3.377], [6.349, 5.772, 4.491], [8.558, 2.817, 9.229], [5.583, 7.561, 9.88], [6.096, 2.309, 10.311], [4.925, 1.681, 3.556], [0.64, 6.704, 9.216], [3.951, 3.485, 0.625], [5.468, 6.678, 7.235], [3.372, 4.745, 8.534], [10.457, 6.725, 1.62], [1.983, 9.355, 3.543], [8.038, 2.24, 3.716], [8.615, 5.365, 8.575], [1.107, 8.962, 0.853], [1.038, 9.188, 5.993], [0.534, 1.433, 9.787], [10.31, 9.181, 8.979], [8.502, 4.594, 5.999], [2.88, 7.392, 1.57], [8.841, 9.785, 6.626], [3.812, 0.761, 5.796], [3.218, 2.058, 8.877], [2.85, 7.77, 9.272], [2.085, 10.335, 8.112], [6.313, 3.876, 2.407], [5.424, 8.545, 5.382], [4.679, 9.323, 2.864], [0.734, 3.716, 9.133], [7.998, 2.258, 6.712], [1.315, 2.343, 6.768], [4.085, 9.747, 10.359], [10.159, 7.27, 6.875], [8.325, 0.082, 9.601], [1.6, 3.119, 1.664], [8.063, 7.815, 8.631], [6.417, 4.229, 7.942], [5.479, 1.824, 7.874], [9.864, 4.146, 1.105], [3.174, 3.769, 5.614], [0.531, 7.286, 4.394], [7.229, 10.084, 3.75], [2.385, 1.856, 3.895], [9.853, 9.78, 4.279], [3.392, 7.055, 4.137], [4.722, 9.084, 7.918], [0.672, 4.117, 4.682], [5.815, 5.059, 10.252], [0.666, 0.835, 2.222], [3.27, 1.006, 1.566], [3.092, 4.976, 2.58], [2.003, 5.36, 0.207], [9.096, 9.651, 1.733], [1.104, 5.085, 6.904], [10.21, 1.685, 4.682], [5.723, 3.045, 5.484], [6.499, 0.569, 5.878], [7.905, 5.939, 1.23], [3.03, 7.864, 6.474], [7.049, 8.264, 2.083], [6.816, 0.523, 1.334], [8.493, 7.482, 4.754], [9.164, 1.768, 0.923]], "Sc": [[5.339, 2.189, 1.597], [0.082, 8.598, 2.761], [9.776, 2.634, 2.816], [1.154, 0.423, 4.829]], "Si": [[7.497, 9.792, 2.092], [6.398, 2.042, 6.585], [9.333, 5.509, 1.791], [1.617, 3.783, 5.986], [2.669, 4.271, 1.191], [3.696, 6.473, 2.701], [2.032, 1.698, 2.314], [4.656, 7.896, 6.669], [4.344, 8.424, 9.482]]}}, "run_times": ["melt and quench on the learned potential PET-MAD-S 1.6 (with VASP's single points, to correct its pressure), 6 runs (98 to 103 atoms): 5,402 to 8,135 s each on 4 vCPUs (AMD EPYC).", "r²SCAN+rVV10 relaxation in VASP, 6 runs (98 to 103 atoms): 248 to 665 s each on 16 vCPUs (AMD EPYC, Intel Xeon).", "r²SCAN response to a field in VASP, 4 runs (98 to 103 atoms): 930 to 1,986 s each on 16 vCPUs (AMD EPYC).", "r²SCAN+rVV10 force constants in VASP, 4 runs (98 to 103 atoms): 484 to 1,127 s each on 16 vCPUs (AMD EPYC, Intel Xeon).", "r²SCAN+rVV10 elastic constants in VASP, 6 runs (98 to 103 atoms): 907 to 1,186 s each on 16 vCPUs (AMD EPYC, Intel Xeon).", "HSE06 levels in VASP, 4 runs (98 to 103 atoms): 89 to 288 s each on 16 vCPUs (AMD EPYC).", "r²SCAN optical spectrum in VASP, 4 runs (98 to 103 atoms): 429 to 682 s each on 16 vCPUs (AMD EPYC, Intel Xeon)."]}